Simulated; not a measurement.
{"series": "Interstitials at interface 1, in a stack of amorphous SiO₂ between Mo(110) electrodes with 1.8 more O per nm², by the element", "what_changes": "the element", "about": "These values are gathered from the members' own records, and the series may have further members that aren't given here. A pair of members is compared in the methods that have both. The methods disagree on it if two put it in opposite orders, each by more than any stated margin, and it's otherwise too close to tell if one is within that margin. Signs are counted likewise. A percentage is null where the mean size is within the margin. Agreement between methods doesn't show that they're right.", "quantities": [{"quantity": "the formation energy at the electrode's Fermi level, with atoms from their elements, in eV"}, {"quantity": "the shift of the electron barrier at the nearer interface, in eV", "methods_and_checks": ["Plane-wave PAW DFT, with waves that fade out about a cutoff of 510 eV and end at 561, a shifted 2×2×1 k-mesh and 0.2 eV of Gaussian smearing, extrapolated to none. The meta-GGA r²SCAN relaxed all the atoms, and so did the screened hybrid HSE06 for a defect that was put over 3.5 Å into the oxide. The other values, with the meta-GGA LAK's and the GGA PBEsol's, are single points on r²SCAN's structures. Each functional's last run had a search for lower electronic states, and a free spin unless a note says otherwise. A hybrid gives the oxide the widest gap of these, and is the least suited to the metal. Against 10 measured barriers for electrons, in stacks with stoichiometric interfaces, HSE06 was 1.34 eV off on average (42% of their size), mostly too low. That failed our check, as it did no better between like cases than predicting no change. Against 8 measured barriers for electrons, in stacks with oxidised interfaces, HSE06 was 0.80 eV off on average (25% of their size), mostly too low. That failed our check, as it did no better between like cases than predicting no change. A defect's shift of the barrier had the measured sign in 9 of 9 cases in HSE06, as a median over sites, though 7 of those medians were under 0.1 eV. No formation energy or size of a shift was checked. The cell is neutral, so any charge on the defect comes from the electrodes, whose Fermi level sets it. Every value is for this cell's 8.9 × 10¹³ defects per cm², with no correction to a lone defect. Inside the oxide that density favours smaller charges, lowers a positive defect's levels and raises a negative one's. No value has vibrations or temperature. "], "agreement": {"margin": 0.02, "all methods": {"on_each_pair's_order": {"agree": 16, "disagree": 0, "too_close_to_tell": 5}}}}]}